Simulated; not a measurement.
{"formula": "GaAlTe2", "space_group": "P-6m2", "property": "Raman spectrum", "method": {"name": "harmonic modes at Γ, from force constants by displacements in r²SCAN+rVV10, and Born charges and Raman tensors by perturbation theory in r²SCAN, with Placzek's formula for a powder's areas at 532 nm and 300 K, off resonance", "program": "The DFT code, with our own scripts for the modes, their symmetries and their areas", "known_error": "In our tests on 40 insulators, half of 110 measured Raman lines were met within 1.4%, and nine in ten within 7%; the line of largest area was the one that is measured strongest in 8 of 10 crystals (whose spectra we took from memory), and no efficiency was set against a measured one."}, "notes": ["Strongest means of largest area. Widths aren't calculated, and a narrow line may stand taller.", "Only a few kinds of bond are examined in naming a mode's motion, so it may also stretch others.", "Polar modes are given at their transverse frequencies, with only the Raman area that is scattered within about 15 cm⁻¹ of those. Their longitudinal and oblique waves scatter at other frequencies, and are left out of the lines, the total and the shares.", "Stability away from Γ wasn't calculated.", "The values leave out spin–orbit coupling.", "The remaining notes are on the crystal's structure and ground state.", "Without spin–orbit coupling, a narrow gap in r²SCAN+rVV10 of a compound of Sb, Te, Hg or Tl can be too wide as well as too narrow."], "caution": "Some of these results are doubtful; see the notes after them.", "values": {"lines_allowed_by_symmetry": 11, "strongest_line_cm-1": 102, "strongest_line_percent_of_area": 91, "strongest_line_efficiency_1e-9_per_cm_per_sr": 6700, "total_efficiency_1e-9_per_cm_per_sr": 7400, "lines": [{"frequency_cm-1": 18, "symmetry": "E′", "area_percent_of_strongest": null, "kinetic_energy_and_motion": "Te 74%, Ga 16%"}, {"frequency_cm-1": 46, "symmetry": "E″", "area_percent_of_strongest": null, "kinetic_energy_and_motion": "Te 68%, Ga 29%"}, {"frequency_cm-1": 50, "symmetry": "E″", "area_percent_of_strongest": null, "kinetic_energy_and_motion": "Te 82%"}, {"frequency_cm-1": 97, "symmetry": "A1′", "area_percent_of_strongest": "<1", "kinetic_energy_and_motion": "Te 96%"}, {"frequency_cm-1": 102, "symmetry": "A1′", "area_percent_of_strongest": 100, "kinetic_energy_and_motion": "Te 95%"}, {"frequency_cm-1": 175, "symmetry": "E″", "area_percent_of_strongest": 2, "kinetic_energy_and_motion": "Ga 65%, Te 35%; stretches Ga–Te"}, {"frequency_cm-1": 181, "symmetry": "E′", "area_percent_of_strongest": "<1", "kinetic_energy_and_motion": "Ga 64%, Te 36%; stretches Ga–Te"}, {"frequency_cm-1": 262, "symmetry": "E′", "area_percent_of_strongest": "<1", "kinetic_energy_and_motion": "Al 82%, Te 18%; stretches Al–Te"}, {"frequency_cm-1": 264, "symmetry": "E″", "area_percent_of_strongest": 1, "kinetic_energy_and_motion": "Al 85%; stretches Al–Te"}, {"frequency_cm-1": 287, "symmetry": "A1′", "area_percent_of_strongest": 2, "kinetic_energy_and_motion": "Ga 94%; stretches Ga–Te"}, {"frequency_cm-1": 438, "symmetry": "A1′", "area_percent_of_strongest": 3, "kinetic_energy_and_motion": "Al 97%; stretches Al–Te"}], "optical_modes_by_where_symmetry_allows_them": {"Raman": "4A1′ + 4E″", "infrared": "3A2″", "Raman and infrared": "3E′"}, "mean_electronic_permittivity": 7.79}, "structure": {"cell": {"a": 4.076, "c": 17.142}, "sites": [["Ga", "2g", 0, 0, 0.0708], ["Al", "2h", "1/3", "2/3", 0.4253], ["Te", "2g", 0, 0, 0.3513], ["Te", "2i", "2/3", "1/3", 0.144]], "relaxed_in": "r²SCAN+rVV10", "starting_structure": "a calculated one, made by putting other elements into a structure from the Materials Project or the Crystallography Open Database and relaxing it with the learned potential PET-OMat"}, "ground_state": {"method": "r²SCAN+rVV10", "program": "dft", "energy_above_hull_meV_per_atom": 14, "magnetic_order": "none"}, "notes_on_the_results": {"notes": ["Its lines under 50 cm⁻¹ aren't counted among the strongest, in the shares or in the efficiencies. They lie close to the laser's own line, and their areas go nearly as the inverse square of an unsure frequency. As calculated, and in percent of the strongest line above 50 cm⁻¹, those areas are 7 at 18, 4 at 46 and 16 at 50 cm⁻¹.", "In the vibration at 102 cm⁻¹, with the largest move of an atom taken as 0.1 Å, the first-order changes of length include +0.07 Å for Ga–Ga (2.43 Å long), +0.06 Å for Al–Al (2.56 Å long), +0.03 Å for Ga–Te (2.67 Å long) and +0.02 Å for Al–Te (2.67 Å long).", "For the three strongest lines above 50 cm⁻¹, the sites with at least 15% of the kinetic energy are: Te2 (58%) and Te1 (37%) in the A1′ line at 102 cm⁻¹; Al (97%) in the A1′ line at 438 cm⁻¹; Ga (94%) in the A1′ line at 287 cm⁻¹. An element's sites are numbered in the structure's order.", "With a least direct gap of only 1.45 eV in r²SCAN+rVV10, the Raman strengths are rough, and in our test a gap of 1.2 eV gave ZnO the wrong strongest line. They grow fast as a gap narrows, so any error in the gap shows in them, and a laser of 2.33 eV that is near the real gap, or above it, gives other strengths, by resonance.", "The lowest frequency is too near zero to tell whether the crystal would distort, since for such a vibration a real one under 20 cm⁻¹ can't be told from an imaginary one.", "The remaining notes are on the crystal's structure and ground state.", "The crystal lies 14 meV per atom above another structure of this formula, one from our own calculations in space group Cm."]}, "run_times": {"this_property": ["r²SCAN+rVV10 finite-difference Γ-point phonons with their ground state (8 atoms, 128 k-points): 2.3 min on 4 vCPUs (Intel Xeon 6975P-C).", "r²SCAN DFPT permittivity and Born charges with their ground state (8 atoms, 128 k-points, 363-point k-mesh for the density and further k-points of its own for the field's response): 68 s on 4 vCPUs (Intel Xeon 6975P-C).", "r²SCAN DFPT Raman tensors and χ⁽²⁾ with their ground state (8 atoms, 72 k-points, 676-point k-mesh for the density and further k-points of its own for the field's response): 6.3 min on 16 vCPUs (Intel Xeon).", "Together these used 1.9 vCPU-hours."]}}